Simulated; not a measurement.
{"material": "I4/mcm V₅Si₃(101) on Pnma CoB(001)", "family": "joints between two conductors", "design": {"substrate": "CoB", "film": "V5Si3", "fit": 1}, "method": "One abrupt interface between two stoichiometric slabs in vacuum, at 0 K, with the film strained to the substrate. Indices are on the axes of each space group's standard setting. Each crystal was relaxed beforehand in r²SCAN+rVV10 in VASP. The learned potential PET-MAD ranked its faces and endings, and with D3 chose the arrangement, and but for magnetic metals and some other magnets set the film's thinning and inner displacements and each slab's far face, which DFT holds as they are. r²SCAN+rVV10 in our DFT code (PAW, 480 eV, dipole correction) relaxed up to 6 Å on each side of the interface, and the same atoms of each slab alone, for up to three pairs of endings. The values are those of the pair with the highest work of separation less the cost of its two cuts, which is the potential's less what the bare slabs gain in DFT.", "check_against_measurements": {"summary": "The works were compared with published values for 30 pairs. The 6 pairs of solid elements, whose values rest on estimated surface energies, were 0.27 J/m² off (root mean square), but the 24 of a metal on a carbide, nitride or boride, mostly measured as liquid drops and then raised by 28% (the median by which the solid metals' calculated surface energies exceed their liquids' measured surface tensions), were 1.3 J/m² too high on average, and their differences hardly beat predicting none (1.15 against 1.26 J/m²). The work functions of 41 faces, nearly all of elements, were 0.31 eV off, and 0.11 eV too low on average. Works between other compounds, and the distance, are unchecked. About a fifth of the library was added after this comparison: most of its magnets, ordered alloys and semimetals, every crystal of over 24 atoms, and those with Pr, Nd or a noble gas.", "properties": {"work of separation": {"bar": "missed, with an error in a change of 1.18 J/m², against a bar of 0.45 and 1.44 for predicting no change", "least_change_taken_as_resolved": "1.45 J/m²"}, "contact potential": {"bar": "missed, with an error in a change of 0.41 eV, against a bar of 0.30 and 0.82 for predicting no change", "least_change_taken_as_resolved": "0.45 eV"}}}, "warnings": ["Nothing tests how far the two crystals would react in time, or whether this interface could be grown. Other faces, endings or oxygen contents can give very different values."], "caution": "Some of these results are doubtful; see the notes after them.", "substrate": {"formula": "CoB", "space_group": "Pnma", "lattice_lengths_A": [5.106, 3.041, 3.88], "face": "(001)", "cells_in_the_ending": 1, "outer_planes_before_relaxing": "CoB, CoB at 1.0 Å, CoB at 1.9 Å, CoB at 2.9 Å", "on_the_relaxed_bare_face": "each element's outermost atom lies at a depth of 0.0 Å for Co and 0.1 Å for B", "bare_work_function_eV": 4.93}, "film": {"formula": "V5Si3", "space_group": "I4/mcm", "lattice_lengths_A": [9.34, 9.34, 4.69], "face": "(101)", "cells_in_the_ending": 1, "outer_planes_before_relaxing": "V, V at 0.6 Å, VSi at 1.1 Å, V₂Si at 1.4 Å", "on_the_relaxed_bare_face": "each element's outermost atom lies at a depth of 0.0 Å for V and 0.6 Å for Si", "note": "The lattice lengths are the unstrained crystal's, and the bare levels the strained film's.", "bare_work_function_eV": 3.79}, "fit": "2 cells of V₅Si₃(101) on 6 of CoB(001), with [010] along [010], in 93.2 Å² and 240 atoms; the film is strained by −2.3% and −2.3% in the plane and +1.8% along its normal", "values": {"work_of_separation_J_per_m2": 4.75, "shortest_distance_across_A": 2.05, "contact_potential_eV": -1.14}, "standard_errors": {"work_of_separation_J_per_m2": 0.12, "contact_potential_eV": 0.23, "shortest_distance_across_A": 0.02}, "definitions": {"work_of_separation_J_per_m2": "The energy to part the interface into two relaxed slabs, with the film still strained.", "shortest_distance_across_A": "The shortest distance between an atom of the substrate and one of the film.", "contact_potential_eV": "The film's work function less the substrate's, on the bare faces that join.", "standard_errors": "Rough allowances for tied endings, a field in a slab, charge in r²SCAN's bands or a semimetal's gap on the k-mesh. They aren't statistical, and leave out the method's own error."}, "search": ["the learned potential PET-MAD, with D3's dispersion, relaxed 96 placings of 6 pairs of endings, and has a work of separation of 5.08 J/m² for this one", "CoB ends, before relaxing and in one cell of its face, in CoB, CoB at 1.0 Å, CoB at 1.9 Å, CoB at 2.9 Å", "V₅Si₃ ends, before relaxing and in one cell of its face, in V, V at 0.6 Å, VSi at 1.1 Å, V₂Si at 1.4 Å"], "other_endings": ["in the same DFT with V₅Si₃ ending in V, VSi at 0.5 Å, V₂Si at 0.8 Å, Si at 1.1 Å, which ranks 0.08 J/m² behind: contact potential −0.67 eV and work of separation 4.51 J/m², with a bare work function of 4.26 eV for V₅Si₃ and Si–B nearest across (its joined cell's furthest atom, of B, moved 0.44 Å)", "in the same DFT with CoB ending in another arrangement of the same planes and V₅Si₃ ending in V, VSi at 0.5 Å, V₂Si at 0.8 Å, Si at 1.1 Å, which ranks 0.09 J/m² behind: contact potential −1.01 eV and work of separation 4.60 J/m², with a bare work function of 5.27 eV for CoB, a bare work function of 4.26 eV for V₅Si₃ and V–B nearest across (its joined cell's furthest atom, of V, moved 0.47 Å)", "another pair of endings ties with the first, in this ranking or in the potential's alone, so its values could have come first"], "bonding": "shortest distance across 2.05 Å (V–B, the film's atom first); contacts within 1.17 times their covalent radii and 0.7 Å of both atoms' shortest: V–B 22.5 per nm² at 2.05–2.61 Å, Si–B 3.2 per nm² at 2.07–2.16 Å, V–Co 25.8 per nm² at 2.22–2.86 Å, Si–Co 7.5 per nm² at 2.35–2.72 Å", "structure": {"cell_A": [[9.123, 0.0, 0.0], [0.0, 10.211, 0.0], [0.0, 0.0, 38.4]], "symbols": "B Co Co B B Co Co B B Co Co B B Co Co B B Co Co B B Co Co B B Co Co B B Co Co B B Co Co B B Co Co B B Co Co B B Co Co B B Co Co B B Co Co B B Co Co B B Co Co B B Co Co B B Co Co B B Co Co B B Co Co B B Co Co B B Co Co B B Co Co B B Co Co B B Co Co B B Co Co B B Co Co B B Co Co B B Co Co B B Co Co B B Co Co B B Co Co B B Co Co B B Co Co B B Co Co B B Co Co B Si V V Si V Si V V Si V V Si V Si V V Si V V Si V Si V V Si V V Si V Si V V Si V V Si V Si V V Si V V Si V Si V V Si V V Si V Si V V Si V V Si V Si V V Si V V Si V Si V V Si V V Si V Si V V Si V V Si V Si V V Si V V Si V Si V V", "substrate_atoms": 144, "positions_from_the_learned_potential_A": [[0.76, 2.39, 7.57], [2.28, 1.04, 7.55], [2.28, 3.43, 8.32], [0.76, 4.9, 8.33], [2.28, 0.13, 9.33], [0.76, 1.62, 9.41], [0.76, 4.19, 10.32], [2.28, 2.73, 10.32], [0.76, 2.38, 11.29], [2.28, 0.91, 11.29], [2.28, 3.46, 12.24], [0.76, 4.94, 12.25], [2.28, 0.17, 13.22], [0.76, 1.65, 13.23], [0.77, 4.16, 14.18], [2.29, 2.71, 14.21], [0.8, 2.36, 15.18], [2.33, 0.89, 15.17], [2.27, 3.49, 16.14], [0.74, 4.91, 16.13], [2.32, 0.02, 17.06], [0.86, 1.6, 17.18], [0.74, 4.29, 18.14], [2.43, 2.76, 18.03], [0.76, 7.5, 7.57], [2.28, 6.14, 7.55], [2.28, 8.54, 8.32], [0.76, 10.01, 8.33], [2.28, 5.24, 9.33], [0.76, 6.72, 9.41], [0.76, 9.3, 10.32], [2.28, 7.84, 10.32], [0.76, 7.49, 11.29], [2.28, 6.01, 11.29], [2.28, 8.56, 12.24], [0.76, 10.05, 12.25], [2.28, 5.27, 13.22], [0.76, 6.75, 13.23], [0.77, 9.31, 14.18], [2.27, 7.83, 14.17], [0.74, 7.49, 15.16], [2.24, 6.04, 15.15], [2.26, 8.52, 16.11], [0.76, 10.05, 16.12], [2.17, 5.4, 17.11], [0.57, 6.72, 17.09], [0.55, 9.22, 18.03], [2.44, 8.71, 18.27], [3.8, 2.39, 7.57], [5.32, 1.04, 7.55], [5.32, 3.43, 8.32], [3.8, 4.9, 8.33], [5.32, 0.13, 9.33], [3.8, 1.62, 9.41], [3.8, 4.19, 10.32], [5.32, 2.73, 10.32], [3.8, 2.38, 11.29], [5.32, 0.91, 11.29], [5.32, 3.46, 12.24], [3.8, 4.94, 12.25], [5.32, 0.17, 13.22], [3.8, 1.65, 13.23], [3.78, 4.2, 14.19], [5.31, 2.74, 14.22], [3.81, 2.38, 15.18], [5.31, 0.92, 15.12], [5.24, 3.6, 16.16], [3.76, 5.03, 16.12], [5.41, 0.14, 17.04], [3.91, 1.62, 17.15], [3.62, 4.45, 18.06], [5.19, 2.96, 18.06], [3.8, 7.5, 7.57], [5.32, 6.14, 7.55], [5.32, 8.54, 8.32], [3.8, 10.01, 8.33], [5.32, 5.24, 9.33], [3.8, 6.72, 9.41], [3.8, 9.3, 10.32], [5.32, 7.84, 10.32], [3.8, 7.49, 11.29], [5.32, 6.01, 11.29], [5.32, 8.56, 12.24], [3.8, 10.05, 12.25], [5.32, 5.27, 13.22], [3.8, 6.75, 13.23], [3.8, 9.29, 14.19], [5.31, 7.83, 14.16], [3.78, 7.5, 15.15], [5.29, 6.04, 15.15], [5.41, 8.52, 16.07], [3.88, 9.98, 16.15], [5.32, 5.48, 17.23], [3.67, 6.79, 17.13], [4.35, 9.1, 18.1], [5.41, 7.32, 17.84], [6.84, 2.39, 7.57], [8.36, 1.04, 7.55], [8.36, 3.43, 8.32], [6.84, 4.9, 8.33], [8.36, 0.13, 9.33], [6.84, 1.62, 9.41], [6.84, 4.19, 10.32], [8.36, 2.73, 10.32], [6.84, 2.38, 11.29], [8.36, 0.91, 11.29], [8.36, 3.46, 12.24], [6.84, 4.94, 12.25], [8.36, 0.17, 13.22], [6.84, 1.65, 13.23], [6.82, 4.18, 14.2], [8.37, 2.72, 14.19], [6.82, 2.4, 15.15], [8.38, 0.94, 15.17], [8.41, 3.38, 16.13], [6.82, 4.88, 16.12], [8.37, 0.36, 17.16], [6.74, 1.64, 17.04], [6.91, 3.93, 18.0], [8.39, 2.51, 18.13], [6.84, 7.5, 7.57], [8.36, 6.14, 7.55], [8.36, 8.54, 8.32], [6.84, 10.01, 8.33], [8.36, 5.24, 9.33], [6.84, 6.72, 9.41], [6.84, 9.3, 10.32], [8.36, 7.84, 10.32], [6.84, 7.49, 11.29], [8.36, 6.01, 11.29], [8.36, 8.56, 12.24], [6.84, 10.05, 12.25], [8.36, 5.27, 13.22], [6.84, 6.75, 13.23], [6.85, 9.33, 14.16], [8.39, 7.84, 14.17], [6.87, 7.52, 15.03], [8.4, 5.98, 15.05], [8.33, 8.67, 16.07], [6.88, 10.08, 16.11], [8.33, 5.2, 17.0], [6.99, 6.75, 16.79], [6.98, 9.51, 18.16], [8.21, 7.85, 17.91], [7.71, 4.13, 30.85], [0.79, 8.69, 30.5], [0.13, 5.95, 30.58], [9.05, 0.8, 30.65], [0.7, 3.18, 30.24], [3.07, 2.71, 30.22], [7.04, 2.01, 29.77], [2.06, 0.67, 29.29], [6.09, 10.19, 28.74], [8.44, 9.63, 28.53], [9.11, 6.9, 28.48], [0.0, 1.74, 28.44], [8.47, 4.12, 28.31], [1.52, 8.8, 28.02], [2.04, 2.92, 27.72], [7.07, 1.69, 27.04], [3.04, 0.92, 26.73], [0.69, 0.46, 26.42], [0.01, 7.9, 26.32], [0.01, 2.8, 26.32], [0.68, 5.16, 26.2], [7.61, 9.78, 25.95], [7.08, 3.93, 25.57], [2.06, 2.68, 24.96], [6.08, 1.95, 24.58], [8.45, 1.48, 24.33], [0.0, 8.93, 24.2], [0.01, 3.83, 24.21], [3.87, 1.07, 24.11], [1.51, 0.57, 23.82], [6.61, 10.06, 23.5], [7.08, 3.7, 22.83], [3.06, 2.95, 22.43], [0.68, 2.5, 22.25], [9.1, 9.96, 22.06], [0.03, 4.87, 22.08], [0.74, 7.2, 21.92], [7.64, 1.61, 21.74], [2.44, 0.81, 21.39], [6.62, 9.87, 20.89], [1.3, 9.06, 20.24], [8.32, 3.53, 20.19], [8.86, 0.75, 19.65], [0.08, 5.82, 19.86], [8.27, 8.11, 20.05], [1.31, 2.56, 19.72], [6.57, 1.81, 19.37], [2.42, 0.63, 19.01], [3.15, 9.23, 30.85], [5.35, 3.58, 30.5], [4.69, 0.84, 30.58], [4.49, 5.9, 30.65], [5.26, 8.29, 30.24], [7.63, 7.82, 30.22], [2.48, 7.11, 29.77], [6.62, 5.78, 29.29], [1.53, 5.08, 28.74], [3.88, 4.53, 28.53], [4.54, 1.79, 28.48], [4.56, 6.85, 28.44], [3.91, 9.22, 28.31], [6.08, 3.7, 28.02], [6.61, 8.03, 27.72], [2.51, 6.79, 27.04], [7.61, 6.03, 26.73], [5.25, 5.56, 26.42], [4.57, 2.8, 26.32], [4.57, 7.91, 26.32], [5.25, 0.05, 26.2], [3.05, 4.67, 25.95], [2.51, 9.04, 25.57], [6.62, 7.78, 24.96], [1.52, 7.05, 24.58], [3.88, 6.57, 24.32], [4.54, 3.82, 24.18], [4.57, 8.92, 24.22], [8.45, 6.16, 24.09], [6.08, 5.68, 23.82], [2.07, 4.94, 23.45], [2.53, 8.75, 22.86], [7.62, 8.05, 22.53], [5.23, 7.59, 22.24], [4.6, 4.81, 22.02], [4.54, 9.97, 22.13], [5.27, 2.06, 21.94], [3.09, 6.57, 21.69], [7.1, 5.96, 21.38], [2.06, 4.65, 20.65], [5.99, 4.01, 20.25], [3.58, 8.59, 20.39], [4.54, 5.96, 19.61], [4.61, 0.52, 19.82], [3.84, 2.8, 19.84], [5.84, 7.97, 19.76], [2.17, 6.73, 19.14], [7.06, 6.03, 18.9]], "relaxed_positions_A": [[0.76, 2.39, 7.57], [2.28, 1.04, 7.55], [2.28, 3.43, 8.32], [0.76, 4.9, 8.33], [2.28, 0.13, 9.33], [0.76, 1.62, 9.41], [0.76, 4.19, 10.32], [2.28, 2.73, 10.32], [0.76, 2.38, 11.29], [2.28, 0.91, 11.29], [2.28, 3.46, 12.24], [0.76, 4.94, 12.25], [2.28, 0.17, 13.22], [0.76, 1.65, 13.23], [0.78, 4.18, 14.18], [2.3, 2.71, 14.21], [0.79, 2.36, 15.18], [2.32, 0.89, 15.2], [2.28, 3.46, 16.18], [0.71, 4.95, 16.08], [2.32, 0.04, 17.09], [0.79, 1.61, 17.2], [0.63, 4.41, 18.18], [2.41, 2.71, 18.05], [0.76, 7.5, 7.57], [2.28, 6.14, 7.55], [2.28, 8.54, 8.32], [0.76, 10.01, 8.33], [2.28, 5.24, 9.33], [0.76, 6.72, 9.41], [0.76, 9.3, 10.32], [2.28, 7.84, 10.32], [0.76, 7.49, 11.29], [2.28, 6.01, 11.29], [2.28, 8.56, 12.24], [0.76, 10.05, 12.25], [2.28, 5.27, 13.22], [0.76, 6.75, 13.23], [0.77, 9.32, 14.17], [2.28, 7.85, 14.16], [0.74, 7.51, 15.13], [2.27, 6.05, 15.13], [2.26, 8.55, 16.11], [0.75, 10.04, 16.12], [2.08, 5.45, 17.04], [0.64, 6.78, 17.03], [0.5, 9.17, 18.1], [2.44, 8.72, 18.24], [3.8, 2.39, 7.57], [5.32, 1.04, 7.55], [5.32, 3.43, 8.32], [3.8, 4.9, 8.33], [5.32, 0.13, 9.33], [3.8, 1.62, 9.41], [3.8, 4.19, 10.32], [5.32, 2.73, 10.32], [3.8, 2.38, 11.29], [5.32, 0.91, 11.29], [5.32, 3.46, 12.24], [3.8, 4.94, 12.25], [5.32, 0.17, 13.22], [3.8, 1.65, 13.23], [3.79, 4.2, 14.21], [5.31, 2.75, 14.23], [3.82, 2.38, 15.23], [5.34, 0.94, 15.19], [5.22, 3.57, 16.28], [3.71, 5.04, 16.2], [5.47, 0.23, 17.1], [3.89, 1.55, 17.22], [3.23, 4.57, 18.25], [5.12, 3.89, 18.48], [3.8, 7.5, 7.57], [5.32, 6.14, 7.55], [5.32, 8.54, 8.32], [3.8, 10.01, 8.33], [5.32, 5.24, 9.33], [3.8, 6.72, 9.41], [3.8, 9.3, 10.32], [5.32, 7.84, 10.32], [3.8, 7.49, 11.29], [5.32, 6.01, 11.29], [5.32, 8.56, 12.24], [3.8, 10.05, 12.25], [5.32, 5.27, 13.22], [3.8, 6.75, 13.23], [3.82, 9.32, 14.19], [5.31, 7.81, 14.18], [3.78, 7.5, 15.16], [5.25, 5.99, 15.19], [5.36, 8.52, 16.11], [3.89, 10.02, 16.17], [5.14, 5.42, 17.4], [3.58, 6.85, 17.23], [4.33, 9.24, 18.19], [5.31, 7.33, 17.9], [6.84, 2.39, 7.57], [8.36, 1.04, 7.55], [8.36, 3.43, 8.32], [6.84, 4.9, 8.33], [8.36, 0.13, 9.33], [6.84, 1.62, 9.41], [6.84, 4.19, 10.32], [8.36, 2.73, 10.32], [6.84, 2.38, 11.29], [8.36, 0.91, 11.29], [8.36, 3.46, 12.24], [6.84, 4.94, 12.25], [8.36, 0.17, 13.22], [6.84, 1.65, 13.23], [6.81, 4.19, 14.19], [8.38, 2.71, 14.19], [6.85, 2.41, 15.19], [8.4, 0.9, 15.15], [8.43, 3.42, 16.1], [6.82, 4.87, 16.07], [8.39, 0.21, 17.12], [6.96, 1.6, 17.09], [7.02, 4.01, 17.95], [8.42, 2.63, 18.21], [6.84, 7.5, 7.57], [8.36, 6.14, 7.55], [8.36, 8.54, 8.32], [6.84, 10.01, 8.33], [8.36, 5.24, 9.33], [6.84, 6.72, 9.41], [6.84, 9.3, 10.32], [8.36, 7.84, 10.32], [6.84, 7.49, 11.29], [8.36, 6.01, 11.29], [8.36, 8.56, 12.24], [6.84, 10.05, 12.25], [8.36, 5.27, 13.22], [6.84, 6.75, 13.23], [6.83, 9.33, 14.16], [8.36, 7.84, 14.16], [6.83, 7.51, 15.07], [8.35, 5.99, 15.07], [8.32, 8.58, 16.07], [6.89, 10.03, 16.12], [8.33, 5.3, 17.0], [6.87, 6.69, 16.88], [6.97, 9.39, 18.17], [8.26, 7.65, 18.0], [7.55, 4.2, 30.95], [0.63, 8.76, 30.6], [-0.04, 6.03, 30.68], [8.89, 0.87, 30.75], [0.54, 3.26, 30.34], [2.91, 2.79, 30.33], [6.88, 2.08, 29.87], [1.89, 0.74, 29.39], [5.93, 10.26, 28.84], [8.28, 9.71, 28.63], [8.94, 6.97, 28.59], [-0.16, 1.82, 28.54], [8.3, 4.19, 28.41], [1.36, 8.88, 28.12], [1.88, 3.0, 27.82], [6.91, 1.76, 27.14], [2.88, 1.0, 26.83], [0.52, 0.53, 26.52], [-0.16, 7.98, 26.42], [-0.15, 2.88, 26.42], [0.52, 5.23, 26.3], [7.45, 9.85, 26.05], [6.91, 4.01, 25.68], [1.89, 2.75, 25.07], [5.92, 2.02, 24.68], [8.29, 1.55, 24.41], [-0.16, 9.02, 24.3], [-0.15, 3.9, 24.29], [3.71, 1.13, 24.21], [1.35, 0.66, 23.88], [6.45, 10.13, 23.56], [6.91, 3.76, 22.94], [2.89, 3.02, 22.54], [0.51, 2.57, 22.29], [8.92, 10.06, 22.12], [-0.13, 4.95, 22.16], [0.58, 7.27, 21.98], [7.46, 1.72, 21.71], [2.32, 0.89, 21.45], [6.47, 9.96, 20.92], [1.18, 9.13, 20.34], [8.21, 3.63, 20.24], [8.7, 0.79, 19.64], [-0.1, 5.92, 19.92], [8.15, 8.2, 20.12], [1.16, 2.63, 19.7], [6.35, 1.97, 19.25], [2.3, 0.68, 19.03], [2.98, 9.31, 30.95], [5.19, 3.66, 30.6], [4.53, 0.92, 30.68], [4.33, 5.98, 30.75], [5.1, 8.36, 30.34], [7.47, 7.89, 30.33], [2.32, 7.19, 29.87], [6.45, 5.85, 29.39], [1.37, 5.16, 28.84], [3.72, 4.6, 28.63], [4.38, 1.87, 28.59], [4.4, 6.92, 28.54], [3.74, 9.3, 28.41], [5.92, 3.77, 28.12], [6.44, 8.1, 27.82], [2.35, 6.87, 27.14], [7.44, 6.11, 26.83], [5.08, 5.64, 26.52], [4.4, 2.87, 26.42], [4.41, 7.98, 26.42], [5.08, 0.13, 26.3], [2.88, 4.74, 26.05], [2.35, 9.11, 25.68], [6.45, 7.86, 25.07], [1.36, 7.13, 24.68], [3.73, 6.65, 24.41], [4.38, 3.89, 24.29], [4.41, 9.0, 24.31], [8.29, 6.24, 24.21], [5.92, 5.76, 23.92], [1.91, 5.02, 23.54], [2.36, 8.85, 22.93], [7.47, 8.13, 22.62], [5.08, 7.67, 22.33], [4.43, 4.88, 22.15], [4.39, 10.04, 22.2], [5.09, 2.13, 22.07], [2.92, 6.66, 21.78], [6.92, 6.03, 21.47], [1.9, 4.74, 20.72], [5.89, 4.01, 20.5], [3.47, 8.64, 20.45], [4.44, 5.98, 19.75], [4.45, 0.66, 19.9], [3.71, 2.97, 19.96], [5.73, 8.0, 19.85], [2.01, 6.83, 19.2], [6.85, 6.04, 19.0]], "largest_force_eV_per_A": 0.078}, "notes_on_the_results": {"warnings": ["The joined cell has rearranged, moving an atom of B in CoB by 1.3 Å, and another search could end elsewhere."]}, "run_times": ["structure search with the learned potential PET-MAD and D3 (240 atoms): 1,480 s on 16 vCPUs (AMD EPYC).", "r²SCAN+rVV10 relaxation of a slab in our DFT code, 7 runs (96 to 240 atoms): 111 to 1,604 s each on 16 vCPUs (AMD EPYC, Intel Xeon).", "r²SCAN+rVV10 single point of a slab in our DFT code, 3 runs (240 atoms): 334 to 526 s each on 60 vCPUs (Intel Xeon).", "r²SCAN+rVV10 single point of a slab in our DFT code, 4 runs (96 to 144 atoms): 71 to 279 s each on 16 vCPUs (AMD EPYC, Intel Xeon)."]}